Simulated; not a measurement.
{"formula": "Fe7O8", "space_group": "P-1", "property": "relaxed structure and formation energy", "method": {"name": "r²SCAN+U (U = 2.5 eV on Fe)", "program": "dft", "known_error": "On oxides and halides with a U in our tests, it missed measured formation enthalpies by 0.03 eV per atom and volumes by 1% on average. Its competing phases and elements may have used any of our builds. Put on one zero, their energies agreed within 0.13 meV per atom in nine of ten, but about one magnetic run in fifty ended in another state."}, "notes": ["A learned potential took the relaxation's first steps, and DFT finished it. No distortion of lower symmetry was looked for, except any that an order of spins or orbitals brings, so the crystal may be unstable against one.", "The hull is built from a list of measured and predicted phases of these elements, in the same method. Most of those were relaxed by a learned potential and then loosely by DFT, which in a few left the potential's cell as it was.", "The energies of the metals with a U, and of O₂, F₂ and Cl₂, each have a shift that is fitted to measured formation enthalpies.", "A label such as Fe1 counts that element's sites, in the structure's order.", "The formation energy is relative to Fe's fitted energy and O₂'s fitted energy.", "In our tests on oxides, the gap in r²SCAN with a U missed measured ones by 0.5 eV on average, and was about as often too wide as too narrow.", "r²SCAN+U can choose the wrong magnetic order, or give one to a crystal that really has none."], "caution": "Some of these results are doubtful; see the notes after them.", "structure": {"cell": {"a": 6.045, "b": 6.045, "c": 10.505, "alpha": 74.01, "beta": 73.46, "gamma": 60.71}, "sites": [["Fe", "1a", 0, 0, 0], ["Fe", "1b", 0, 0, 0.5], ["Fe", "1c", 0, 0.5, 0], ["Fe", "1d", 0.5, 0, 0], ["Fe", "1e", 0.5, 0.5, 0], ["Fe", "1f", 0.5, 0, 0.5], ["Fe", "1g", 0, 0.5, 0.5], ["Fe", "1h", 0.5, 0.5, 0.5], ["Fe", "2i", 0.2408, 0.2589, 0.2512], ["Fe", "2i", 0.251, 0.7552, 0.7514], ["Fe", "2i", 0.254, 0.752, 0.2505], ["O", "2i", 0.1161, 0.1486, 0.1183], ["O", "2i", 0.1229, 0.6558, 0.6218], ["O", "2i", 0.1305, 0.1276, 0.6073], ["O", "2i", 0.1417, 0.6378, 0.1151], ["O", "2i", 0.3516, 0.8814, 0.3812], ["O", "2i", 0.3666, 0.3745, 0.893], ["O", "2i", 0.3819, 0.3577, 0.3821], ["O", "2i", 0.3988, 0.8351, 0.8742]], "relaxed_in": "r²SCAN+U (U = 2.5 eV on Fe)", "before_relaxation": {"source": "a calculated one from the Materials Project", "space_group": "P-1", "cell": {"a": 6.087, "b": 6.163, "c": 10.732, "alpha": 73.79, "beta": 73.64, "gamma": 60.66}, "sites": [["Fe", "1a", 0, 0, 0], ["Fe", "1b", 0, 0, 0.5], ["Fe", "1c", 0, 0.5, 0], ["Fe", "1d", 0.5, 0, 0], ["Fe", "1e", 0.5, 0.5, 0], ["Fe", "1f", 0.5, 0, 0.5], ["Fe", "1g", 0, 0.5, 0.5], ["Fe", "1h", 0.5, 0.5, 0.5], ["Fe", "2i", 0.2398, 0.2561, 0.2516], ["Fe", "2i", 0.251, 0.7577, 0.75], ["Fe", "2i", 0.2583, 0.7487, 0.2482], ["O", "2i", 0.117, 0.1458, 0.1188], ["O", "2i", 0.1238, 0.6589, 0.6202], ["O", "2i", 0.1289, 0.1269, 0.6078], ["O", "2i", 0.1456, 0.6197, 0.116], ["O", "2i", 0.3543, 0.8858, 0.3838], ["O", "2i", 0.3651, 0.3795, 0.8915], ["O", "2i", 0.3787, 0.3547, 0.3824], ["O", "2i", 0.3855, 0.8442, 0.8809]]}}, "values": {"formation_energy_eV_per_atom": -1.471, "energy_above_hull_meV_per_atom": 69, "band_gap_eV": 0.96, "gap_is_direct": false, "least_direct_gap_eV": 1.02, "density_g_per_cm3": 5.44, "volume_Å3_per_atom": 10.56, "magnetic_order": "ferrimagnetic", "kind_of_order_is_decided_in_this_method": true, "net_moment_μB_per_formula_unit": 4.0, "dimensions_of_bonding": 3, "is_polar": false, "nearest_neighbours_Å": {"Fe–O": 2.0}, "neighbours": {"Fe1, Fe4, Fe7, Fe8, Fe9 and Fe10": "6 O at 2.03 to 2.26 Å [FeO₆ octahedron, uneven bonds, angles 82 to 100°]", "Fe2 and Fe5": "6 O at 2.00 to 2.04 Å [FeO₆ octahedron]", "Fe3 and Fe6": "6 O at 2.03 to 2.18 Å [FeO₆ octahedron, angles 83 to 97°]", "Fe11": "6 O at 2.09 to 2.29 Å [FeO₆ octahedron, angles 83 to 98°]", "O1 and O7": "6 Fe at 2.03 to 2.29 Å", "O2, O3, O4, O5, O6 and O8": "5 Fe at 2.00 to 2.27 Å"}, "shortest_distances_of_other_pairs_Å": {"Fe–Fe": 2.99}, "lowest_mixture_of_other_formulas": [{"formula": "Fe3O4", "space_group": "Imma", "share_of_atoms": 0.933, "formation_energy_eV_per_atom": -1.65, "structure_is_from": "the Materials Project"}, {"formula": "Fe", "share_of_atoms": 0.067}], "energy_above_that_mixture_meV_per_atom": 69}, "notes_on_the_results": {"notes": ["Through its 6 O, each Fe shares edges with 10 to 12 Fe, and corners with 0 to 6 Fe (Fe–O–Fe 169 to 180°).", "Without a learned potential's first steps, DFT ends in a similar structure, which isn't clearly lower.", "No other structure of this formula was found to lie lower.", "The lowest calculated mixture of competing phases rests on the fitted energy of Fe, with which that metal's compounds are usually off by 0.1 eV for each of its atoms, and seldom by over 0.3. Alloys and other metal-rich compounds of Fe are left out in r²SCAN+U, and one of them might lower the mixture.", "Occupations of the d shells' natural orbitals, out of 1 for each spin, with U = 2.5 eV on Fe: Fe1, majority 1.00 × 3, 0.99 × 2 and minority 0.97, 0.15, 0.09, 0.04 × 2; Fe2, majority 1.00 × 3, 0.99 × 2 and minority 0.28 × 2, 0.09 × 2, 0.08; Fe3, majority 1.00 × 3, 0.99 × 2 and minority 0.28, 0.26, 0.12, 0.10, 0.08; Fe4, majority 1.00 × 3, 0.99 × 2 and minority 0.97, 0.14, 0.09, 0.05, 0.04. Other sites are left out.", "The electrons with a U may settle in several states, and this is the lowest that a search found in this cell.", "The band gap is indirect, from the zone-boundary point k = (0, 0.5, 0.5) to the zone-boundary point k = (0.5, 0, 0.5). Both edges of the gap belong to the majority spin. The least direct gap within one spin lies at the zone-boundary point k = (0, 0.5, 0.5). Here k is in the reciprocal axes of the conventional cell."]}, "run_times": {"relaxation_and_ground_state": ["The learned potential PET-OMat, first guess at the structure, which DFT may not use (30 atoms): 11 s on 4 vCPUs (Intel Xeon).", "r²SCAN+U single point, 5 runs (30 atoms, 32 k-points, spin-polarised): 84 s to 2.2 min each on 4 vCPUs (Intel Xeon 6975P-C), summing to 9.3 min.", "r²SCAN+U single point (30 atoms, 144 k-points, spin-polarised): 6 s on one H100 GPU.", "r²SCAN+U single point, 163 runs: from 12 s (30 atoms, 18 k-points, spin-polarised, light settings) to 4.0 min (60 atoms, 40 k-points, spin-polarised, light settings) on 16 vCPUs, summing to 2.8 h.", "r²SCAN+U search for the lowest filling of the orbitals, 3 runs (30 atoms, 12 k-points, spin-polarised, light settings): 89 s to 29 min each on 4 vCPUs, summing to 32 min.", "r²SCAN+U search for the lowest filling of the orbitals (30 atoms, 12 k-points, spin-polarised, light settings): 2.9 min on one H100 GPU.", "r²SCAN+U relaxation, 8 runs (30 atoms, spin-polarised): from 69 s (32 k-points, 9 steps) to 3.8 min (75 k-points, 9 steps) on 16 vCPUs, summing to 17 min.", "r²SCAN+U relaxation, 3 runs (30 atoms, spin-polarised): from 6 s (108 k-points, 2 steps) to 8 s (75 k-points, 6 steps) on one H100 GPU, summing to 20 s.", "r²SCAN+U single point with band energies, 3 runs (30 atoms, 108 k-points, spin-polarised): from 56 s (bands at 30 k-points) to 1.9 min (bands at 259 k-points) on 16 vCPUs (AMD EPYC), summing to 3.8 min.", "Together these used 53 vCPU-hours and 3.3 min of an H100."]}}